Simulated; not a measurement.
{"formula": "Pr2SiO4Te", "space_group": "Pbcm", "property": "orbital make-up of the electronic states", "method": {"name": "r²SCAN, with Löwdin's projections of the states", "program": "our DFT code", "known_error": "In our tests on 61 crystals, our DFT code and VASP agreed within 0.05 eV on a centre and 1 point on a share nine times in ten, but another choice of orbitals often changes a share by 10 to 60% of itself, and typically moves a centre by 0.1 eV, or by 0.3 for an early metal's d and 0.7 for a metal's p."}, "notes": ["Our DFT code projects the states on free atoms' orbitals, made orthogonal by Löwdin's method, and our own script averages over energy, so counts and shares are approximate.", "A shell's centre is the mean energy of the middle 80% of its filled states, over all its element's atoms, and its marks are the means around their 10% and 90% points. Its count includes its share of the bonds, so a formally empty shell has one too.", "What a shell has below the lowest energy that is counted, as in the 2s bands of N, O and F, is left out, so its count can be short.", "Energies are from the valence-band top, and states are counted down to −12 eV, or −17 for Te 5s. A shell may have gaps between its marks, so its centre is a mean and needn't be a level. Weight in a distant band can pull a mark far out, and the centre too.", "The shares of the highest filled and the lowest empty state are means over any states that are degenerate with them. Those within 0.3 eV can differ, since a flatter band nearby can outweigh that state.", "The rest of the states lies in shells that aren't named, such as most elements' outer s, or in no orbital, as between the atoms. Most metals' empty p shells aren't projected on, so their neighbours' counts and shares take in part of that weight.", "The d shell of Pr is wide enough to take in part of the neighbours' states, so its weight in the filled states can be too high.", "These states are calculated without spin–orbit coupling, which would split Te 5p.", "The remaining notes are on the crystal's structure and ground state.", "Pr is calculated as trivalent, with its 4f electrons held in the core, so their moment and levels are left out. Its PAW file is pslibrary's, regenerated with an added f projector that was set by agreement with VASP.", "Pr's filled 4f level can really lie above the anions' bands, and narrow the gap greatly.", "The gap in r²SCAN is usually too narrow, unless a real 4f level lies inside it.", "The ground state's values with spin–orbit coupling are our DFT code's without it, plus the changes that VASP finds in r²SCAN, since our DFT code can't add it with our PAW files that hold 4f electrons in the core."], "structure": {"cell": {"a": 6.373, "b": 7.293, "c": 11.302}, "sites": [["Pr", "4c", 0.1115, 0.25, 0], ["Pr", "4d", 0.3877, 0.5405, 0.25], ["Si", "4c", 0.6127, 0.25, 0], ["O", "8e", 0.234, 0.5794, 0.0356], ["O", "8e", 0.453, 0.2289, 0.614], ["Te", "4d", 0.0976, 0.9259, 0.25]], "relaxed_in": "r²SCAN", "starting_structure": "a measured one from the Crystallography Open Database"}, "values": {"filled_shells": {"Pr 5d": {"electrons_per_atom": 1.4, "centre_eV": -4.26, "lower_mark_eV": -8.0, "upper_mark_eV": -1.3}, "Si 3p": {"electrons_per_atom": 0.9, "centre_eV": -6.41, "lower_mark_eV": -6.9, "upper_mark_eV": -5.1}, "O 2p": {"electrons_per_atom": 5.0, "centre_eV": -4.81, "lower_mark_eV": -7.1, "upper_mark_eV": -3.2}, "Te 5s": {"electrons_per_atom": 1.7, "centre_eV": -10.34, "lower_mark_eV": -10.6, "upper_mark_eV": -9.0}, "Te 5p": {"electrons_per_atom": 4.6, "centre_eV": -1.62, "lower_mark_eV": -3.5, "upper_mark_eV": -0.6}}, "shares_within_0.3_eV_of_the_valence_band_top_percent": {"Te 5p": 79, "Pr 5d": 13, "O 2p": 4, "the rest": 3}, "shares_within_0.3_eV_of_the_conduction_band_bottom_percent": {"Pr 5d": 80, "O 2p": 4, "Te 5s": 1, "Te 5p": 1, "Si 3p": 1, "the rest": 13}, "shares_of_the_highest_filled_state_percent": {"Te 5p": 80, "Pr 5d": 12, "O 2p": 6, "the rest": 2}, "shares_of_the_lowest_empty_state_percent": {"Pr 5d": 79, "O 2p": 2, "the rest": 20}}, "ground_state": {"method": "r²SCAN", "program": "our DFT code", "energy_above_hull_meV_per_atom": 0, "magnetic_order_without_4f_moments": "none"}, "run_times": {"this_property": ["Our DFT code, r²SCAN single point with density of states (32 atoms, 48 k-points, 360-point k-mesh for the density of states): 75 s on 16 vCPUs (AMD EPYC)."]}}